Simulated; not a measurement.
{"formula": "BaMo2O2(P2O7)2", "space_group": "P2_1/c", "property": "surface energy and band edges", "of": {"face": "(0 1 0)", "terminations": ["O, with P at 1.14 Å beneath it as cut", "O, with O at 0.84 Å beneath it as cut"]}, "method": {"name": "r²SCAN+U (U = 2.7 eV on Mo) on a slab", "program": "dft"}, "notes": ["The cut isn't flat, but goes round some atoms.", "The cut breaks 4.0 Ba–O (3.10 to 3.15 Å), 4.0 Mo–O (2.03 Å) and 2.0 P–O (1.60 Å) bonds per nm², for the two new faces together.", "The slab's two sides differ, so its energy and stress are their means, and any pair of numbers is in the order of the terminations.", "With a U, the d or f electrons at a face may have several states, and no other was sought.", "The slab is bare and stoichiometric. A learned potential (PET-OMat) chose its cut.", "The remaining notes are on the crystal's structure and ground state.", "A real form can lie above another if it is made at high pressure or temperature. DFT can also misrank two forms, as r²SCAN puts rutile above anatase, and hcp Co above bcc.", "The gap in r²SCAN+U may be too narrow, but a U on Mo or W can also open a gap in a crystal that is really a metal.", "r²SCAN+U can choose the wrong magnetic order, or give one to a crystal that really has none.", "A U can give moments to a compound with one d electron that really has none, as it does the metal SrVO₃, and VO₂, whose ions really pair."], "caution": "Some of these results are doubtful; see the notes after them.", "values": {"mean_surface_energy_J_per_m2": null, "ionisation_energy_eV": null, "electron_affinity_eV": null}, "structure": {"cell": {"a": 6.482, "b": 12.419, "c": 9.184, "beta": 123.85}, "sites": [["Ba", "2a", 0, 0, 0], ["Mo", "4e", 0.4601, 0.1895, 0.6601], ["P", "4e", 0.1238, 0.6931, 0.9338], ["P", "4e", 0.3447, 0.5556, 0.2499], ["O", "4e", 0.1547, 0.211, 0.6627], ["O", "4e", 0.1802, 0.5297, 0.3086], ["O", "4e", 0.1824, 0.5863, 0.0459], ["O", "4e", 0.1884, 0.6719, 0.8001], ["O", "4e", 0.2753, 0.7165, 0.5594], ["O", "4e", 0.326, 0.1542, 0.4516], ["O", "4e", 0.4664, 0.1474, 0.1517], ["O", "4e", 0.4938, 0.5387, 0.7419]], "relaxed_in": "r²SCAN+U (U = 2.7 eV on Mo)", "starting_structure": "a measured one from the Crystallography Open Database", "slab": {"atoms": 92, "thickness_A": 24.8, "surface_cell": {"a": 6.48, "b": 7.75, "gamma": 79.8}}}, "ground_state": {"method": "r²SCAN+U", "program": "dft", "energy_above_hull_meV_per_atom": 6, "magnetic_order": "antiferromagnetic", "kind_of_order_is_decided_in_this_method": false}, "notes_on_the_results": {"notes": ["Those differ slightly, which adds to the error of any difference between the runs, and can by itself fail a check.", "As cut, the slab has an electric field inside, from a polar cut or from charge that passes between its sides, and it wasn't relaxed. Another termination of this face needn't have one. Such a field tilts a slab's levels, and makes its energy depend on its thickness. So its figures are unreliable, and none is given as a value.", "The remaining notes are on the crystal's structure and ground state.", "The crystal lies 6 meV per atom above another structure of this formula, one from the Materials Project in space group P2_1/c too but with its atoms arranged differently.", "The magnetic order is undecided, since the lowest states are too close to rank with confidence.", "The gap depends on the order: in r²SCAN+U and on the same k-points, another state, with a net moment of 1.0 μB per formula unit, has a gap that is 0.06 eV narrower."], "on_the_method": {"known_error": "None applies, since it gives no value."}}, "run_times": {"this_property": ["The learned potential PET-OMat, first guess at the structure, which DFT may not use (46 atoms): 22 s on 4 vCPUs (AMD EPYC).", "The learned potential PET-OMat, screening and relaxations of candidate slabs, 4 runs: from 5.0 min (at most 96 atoms, 1 face) to 17 min (at most 96 atoms, 6 faces) on 16 vCPUs (AMD EPYC), summing to 44 min.", "r²SCAN+U relaxation in a fixed cell, 9 runs (spin-polarised): from 73 s (46 atoms, 24 k-points, 7 steps) to 12 min (230 atoms, 4 k-points, cell with vacuum, 8 steps) on 16 vCPUs (AMD EPYC), summing to 45 min.", "r²SCAN+U single point, 16 runs (spin-polarised): from 24 s (46 atoms, 4 k-points, cell with vacuum) to 19 min (92 atoms, 63 k-points, cell with vacuum) on 16 vCPUs (AMD EPYC), summing to 55 min.", "r²SCAN+U single point (138 atoms, 45 k-points, spin-polarised, cell with vacuum): 25 min on 32 vCPUs (AMD EPYC).", "r²SCAN+U single point with band energies, 4 runs (spin-polarised): from 22 s (46 atoms, 12 k-points, bands at 1 k-point) to 19 min (230 atoms, 4 k-points, bands at 14 k-points, cell with vacuum) on 16 vCPUs (AMD EPYC), summing to 31 min.", "HSE06 single point with band energies, 2 runs (46 atoms, 12 k-points, bands at 4 k-points, spin-polarised): 92 s to 1.9 min each on 32 vCPUs (AMD EPYC).", "PBEsol+U single point, 2 runs (46 atoms, 6 k-points, spin-polarised): 33 to 45 s each on 4 vCPUs (AMD EPYC).", "PBEsol+U search for the lowest filling of the orbitals (46 atoms, 6 k-points, spin-polarised, light settings): 88 s on 4 vCPUs (AMD EPYC).", "HSE06 single point, 2 runs (2 k-points, spin-polarised, cell with vacuum): 28 min (92 atoms) and 2.1 h (138 atoms) on 32 vCPUs.", "HSE06 single point (46 atoms, 4 k-points, spin-polarised, cell with vacuum): 23 min on 16 vCPUs (AMD EPYC).", "r²SCAN+U single point (138 atoms, 8 k-points, spin-polarised, cell with vacuum): 18 min on 32 vCPUs (AMD EPYC).", "Together these used 159 vCPU-hours.", "These runs were for 5 cuts of its faces together."]}}